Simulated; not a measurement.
{"formula": "Y2NpO6", "space_group": "P4_2/mnm", "property": "refractive index and optical absorption", "method": {"name": "r²SCAN by independent particles, moved to HSE06's gap, without excitons, local fields, phonons or spin–orbit coupling", "program": "dft", "known_error": "We have no test on magnets, and in our tests on 54 other crystals with direct gaps over 1.2 eV, it missed the refractive index measured below the gap by 3% on average."}, "notes": ["In a magnet one shift for all transitions is crude, and those within an ion's own shell, which colour many such crystals, are missing. With Np, spin–orbit coupling could lower the edge by anything from almost nothing to about 1.2 eV, and no value from this spectrum is corrected for that. If p, d or f levels of Np form a band edge, spin–orbit coupling mixes them, which can brighten a weak or forbidden transition, though not one that parity forbids, and can shrink the spread between polarisations. r²SCAN misplaces the f levels of Np, so the transitions from or to them are unreliable.", "Spin–orbit coupling, which is left out, splits a partly filled f shell, and may change the gap and this spectrum markedly.", "The onsets share the error of HSE06's gap. We have no test on such magnets, and in our tests on four magnetic dioxides of actinides HSE06 missed the measured gap by 0.3 eV on average.", "The remaining notes are on the crystal's structure and ground state.", "A partly filled 5f shell has several states in r²SCAN, and a calculation can end in one that is up to 0.1 eV per atom above the lowest, with another gap and another ranking of the magnetic orders.", "The ground state's moments on neptunium are the spins alone, without the orbital moments that spin–orbit coupling brings. The real moments on neptunium, and their order, may be quite different, or they may vanish.", "r²SCAN puts the filled 5f levels of neptunium too high and the empty ones too low, so the real gap may be much wider than r²SCAN's, as it was by 1.5 to 2 eV in our tests of three dioxides.", "With spin–orbit coupling a gap in r²SCAN is usually too narrow, so it needn't be nearer the real one than the gap without.", "r²SCAN can choose the wrong magnetic order, or give one to a crystal that really has none."], "caution": "The crystal's structure or ground state is in some doubt; see the notes after the results.", "structure": {"cell": {"a": 5.045, "c": 10.355}, "sites": [["Y", "4e", 0, 0, 0.3338], ["Np", "2a", 0, 0, 0], ["O", "4f", 0.2906, 0.2906, 0], ["O", "8j", 0.3149, 0.3149, 0.3456]], "relaxed_in": "r²SCAN", "starting_structure": "a calculated one from the Alexandria database"}, "values": {"refractive_index_at_long_wavelengths": 2.03, "electronic_permittivity": 4.13, "refractive_index_at_589_nm": 2.08, "refractive_index_at_589_nm_by_polarisation": {"across c": 2.05, "along c": 2.16}, "birefringence_at_long_wavelengths": 0.103, "birefringence_at_589_nm": 0.108, "abbe_number": 27, "onset_of_direct_absorption_at_1_per_μm_eV": 3.83, "onset_above_band_gap_eV": 0.11, "onset_of_direct_absorption_at_10_per_μm_eV": 4.72, "direct_absorption_at_589_nm_per_μm": 0, "efficiency_of_an_ideal_solar_cell_0.5_μm_thick_by_direct_absorption_percent": 0.2}, "ground_state": {"method": "r²SCAN", "program": "dft", "energy_above_hull_meV_per_atom": 0, "magnetic_order": "ferromagnetic", "kind_of_order_is_decided_in_this_method": false}, "notes_on_the_results": {"notes": ["Every transition is moved up by 1.68 eV, which makes the least direct gap 3.72 eV, as in HSE06. That is also its band gap.", "The transition across r²SCAN's least direct gap, at Γ, is forbidden or nearly so: its Kane energy 2|p|²/m is under 0.01 eV. The first transition at that point whose mean Kane energy is 1 eV or more lies 2.76 eV higher.", "Some polarisation reaches 1 per μm at 3.83 eV, and each has done so by 4.32 eV. But they don't all reach it at once until 4.48 eV. By axis, it is first reached at 3.83 eV across c and 4.32 eV along c.", "Up to 11 eV, the mean ε₂, smoothed by 0.1 eV, has 5 peaks, of which the lowest in energy and the most prominent are 3.6 at 5.1 eV, 3.3 at 6.3 eV, 4.7 at 8.4 eV and 3.9 at 9.4 eV.", "The remaining notes are on the crystal's structure and ground state.", "The magnetic order is undecided, since the lowest states are too close to rank with confidence."]}, "run_times": {"this_property": ["HSE06 single point with band energies, 2 runs (18 atoms, 32 k-points, bands at 2 k-points, spin-polarised): 2.5 to 2.8 min each on 16 vCPUs (Intel Xeon).", "PBEsol+U single point, 2 runs (18 atoms, 8 k-points, spin-polarised): 13 to 14 s each on 4 vCPUs (Intel Xeon).", "PBEsol+U search for the lowest filling of the orbitals (18 atoms, 8 k-points, spin-polarised, light settings): 32 s on 4 vCPUs (Intel Xeon).", "r²SCAN single point with independent-particle optics, 2 runs (18 atoms, 144 k-points, spin-polarised): 2.4 min (1 k-point for the optics, 71 empty bands) and 24 min (100 empty bands, k·p interpolation between the k-points) on 4 vCPUs (Intel Xeon).", "Together these used 3.2 vCPU-hours."]}}